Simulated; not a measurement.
{"formula": "GdAgO2", "space_group": "P6_3/mmc", "property": "magnetic ordering temperature, exchange couplings and magnons", "method": {"name": "r²SCAN fit to collinear orders' energies, with a classical Monte Carlo", "program": "The DFT code and UppASD 6.0.2", "known_error": "Our tests had too few crystals with such spins to give its error."}, "notes": ["These values belong to the calculated collinear order, which may well not be the real one, and another order would have others.", "The couplings are from the energies of collinear orders, with the relaxed crystal held. 13 runs were made, in cells of up to 32 atoms. The k-meshes have 16 to 98 points.", "The model leaves out anisotropy, which can hold a collinear order against a small gain.", "The Curie–Weiss temperature is much rougher than an ordering temperature, and can have the wrong sign where couplings compete.", "A coupling's neighbours are the number of such pairs that an atom of its first site has, on average.", "With the same couplings, quantum spins S would have mean-field and Curie–Weiss temperatures (S + 1)/S times as large as these classical ones.", "The model leaves out the spins' dipolar energy, which matters where they order at a few kelvin.", "The remaining notes are on the crystal's structure and ground state.", "The gap in r²SCAN is typically 20 to 30% too narrow, by our tests.", "r²SCAN can choose the wrong magnetic order, or give one to a crystal that really has none."], "caution": "Some of these results are doubtful; see the notes after them.", "values": {"neel_temperature_K": null, "mean_field_temperature_K": null, "curie_weiss_temperature_K": -27, "model_keeps_the_order": false, "magnon_bandwidth_meV": null, "mean_spins_with_what_they_induce_μB": {"Gd": 7.0}, "chief_couplings": [{"pair": "Gd–Gd", "distance_Å": 3.58, "neighbours": 6, "spins": "67% opposed", "J_meV": -1.13}, {"pair": "Gd–Gd", "distance_Å": 6.2, "neighbours": 2, "spins": "opposed", "J_meV": -0.04}, {"pair": "Gd–Gd", "distance_Å": 6.2, "neighbours": 6, "spins": "67% opposed", "J_meV": 0.0}, {"pair": "Gd–Gd", "distance_Å": 7.16, "neighbours": 12, "spins": "33% opposed", "J_meV": 0.0}]}, "structure": {"cell": {"a": 3.58, "c": 12.41}, "sites": [["Ag", "2c", "1/3", "2/3", 0.25], ["Gd", "2a", 0, 0, 0], ["O", "4f", "1/3", "2/3", 0.0845]], "relaxed_in": "r²SCAN", "starting_structure": "a calculated one from the Open Quantum Materials Database"}, "ground_state": {"method": "r²SCAN", "program": "dft", "energy_above_hull_meV_per_atom": 4, "magnetic_order": "antiferromagnetic"}, "notes_on_the_results": {"notes": ["They are fitted to E = −Σ J e·e over pairs of unit vectors, so a positive J favours parallel spins. There are 5 couplings, out to 7.2 Å, which take in those of longer bonds. Of the couplings, 1 is too small to tell from none, and taken as none. The fit misses the energies by 0.00 meV per spin, where those energies span 4.6 meV per spin.", "All of one atom's couplings add up to: Gd +2.33 meV. In such a sum each counts as positive where it favours this order. In the model, parallel spins lie 4.6 meV per spin above this order, with the structure held.", "Cooled in UppASD, the model ends in a spiral or canted state, 0.54 meV per spin below this order. That gain is 31.8% of the cooled state's energy. In that state the Gd–Gd pairs at 3.58 Å that are parallel in this order have a mean cosine of −0.50, and the Gd–Gd pairs at 3.58 Å that are opposed in this order have a mean cosine of −0.50.", "In a classical Monte Carlo (UppASD) the cooled state orders at 4.8 K, against 13 K in mean field. Since that state isn't the collinear order that was calculated, neither of its temperatures is given as a value. In one direction its order has next to no stiffness, since its layers or chains are hardly coupled or since couplings cancel, and a lone layer or chain of such spins never quite orders. So the Monte Carlo's figure is only an estimate: the temperature at which the order spreads across the finite sample that was simulated, or across one of its layers. Whether and where the real crystal orders would depend on its anisotropy and on quantum fluctuations, which are left out."]}, "run_times": {"this_property": ["r²SCAN single point, 13 runs (spin-polarised): from 8 s (8 atoms, 98 k-points) to 58 s (32 atoms, 16 k-points) on 4 vCPUs (Intel Xeon), summing to 6.5 min.", "UppASD, classical Heisenberg Monte Carlo temperature scan with the model's ground state (4 spins and 52 couplings per cell, supercells of some thousands of spins): 44 s on 16 vCPUs (AMD EPYC).", "Together these used 38 vCPU-minutes."]}}